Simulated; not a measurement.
{"formula": "ZnSnF6", "space_group": "P-31c", "property": "relaxed structure and formation energy", "method": {"name": "r²SCAN", "program": "dft", "known_error": "On oxides and halides in our tests, it missed measured formation enthalpies by 0.07 eV per atom and volumes by 1% on average. Its competing phases and elements may have used any of our builds. Put on one zero, their energies agreed within 0.13 meV per atom in nine of ten, but about one magnetic run in fifty ended in another state."}, "notes": ["A learned potential took the relaxation's first steps, and DFT finished it. No distortion of lower symmetry was looked for, except any that an order of spins or orbitals brings, so the crystal may be unstable against one.", "The values with spin–orbit coupling rest on a further run, with no atom moved. All the others leave it out.", "The hull is built from a list of measured and predicted phases of these elements, in the same method. Most of those were relaxed by a learned potential and then loosely by DFT, which in a few left the potential's cell as it was.", "The formation energy is relative to hcp Zn, grey Sn and F₂ molecules.", "The gap of a halide in r²SCAN is typically 25 to 35% too narrow, by our tests."], "structure": {"cell": {"a": 5.024, "c": 9.459}, "sites": [["Zn", "2c", "1/3", "2/3", 0.25], ["Sn", "2b", 0, 0, 0], ["F", "12i", 0.0251, 0.3311, 0.1221]], "relaxed_in": "r²SCAN", "before_relaxation": {"source": "a calculated one from the Alexandria database", "space_group": "P-31c", "cell": {"a": 5.166, "c": 9.599}, "sites": [["Zn", "2c", "1/3", "2/3", 0.25], ["Sn", "2b", 0, 0, 0], ["F", "12i", 0.0321, 0.331, 0.1216]]}}, "values": {"formation_energy_eV_per_atom": -2.682, "energy_above_hull_meV_per_atom": 7, "cohesive_energy_eV_per_atom": 3.93, "band_gap_eV": 4.64, "gap_is_direct": true, "least_direct_gap_eV": 4.64, "density_g_per_cm3": 4.79, "volume_Å3_per_atom": 12.92, "magnetic_order": "none", "formation_energy_with_spin_orbit_eV_per_atom": -2.678, "band_gap_with_spin_orbit_eV": 4.63, "least_direct_gap_with_spin_orbit_eV": 4.63, "dimensions_of_bonding": 3, "is_polar": false, "nearest_neighbours_Å": {"Sn–F": 1.98, "Zn–F": 2.02}, "neighbours": {"Zn": "6 F at 2.02 Å [ZnF₆ octahedron, angles 88 to 97°]", "Sn": "6 F at 1.98 Å [SnF₆ octahedron]", "F": "1 Sn at 1.98 Å and 1 Zn at 2.02 Å (Sn–F–Zn 139°)"}, "shortest_distances_of_other_pairs_Å": {"Zn–Sn": 3.74}, "lowest_mixture_of_other_formulas": [{"formula": "SnF4", "space_group": "I4/mmm", "share_of_atoms": 0.625, "formation_energy_eV_per_atom": -2.623, "structure_is_from": "the Materials Project"}, {"formula": "ZnF2", "space_group": "P4_2/mnm", "share_of_atoms": 0.375, "formation_energy_eV_per_atom": -2.591, "structure_is_from": "the Materials Project"}], "energy_above_that_mixture_meV_per_atom": -71}, "measured": ["Measured on ZnSnF6 (R-3): volume 13.55 Å³/atom (diffraction)."], "notes_on_the_results": {"notes": ["Through its 6 F, Zn shares corners with 6 Sn. Through its 6 F, Sn shares corners with 6 Zn.", "The crystal lies 7 meV per atom above another structure of this formula, one from the Materials Project in space group R-3. That structure has a formation energy of −2.689 eV per atom and 13.3 Å³ per atom, and is listed with 8 atoms in its primitive cell. On its own mesh of k-points, that structure's gap is 4.6 eV in r²SCAN. The Materials Project or the COD lists a sample in that space group.", "No moments survive from a start with parallel spins.", "The band gap is direct, at Γ."]}, "run_times": {"relaxation_and_ground_state": ["The learned potential PET-MAD, first guess at the structure, which DFT may not use (16 atoms): 13 s on 4 vCPUs (AMD EPYC).", "r²SCAN single point, 3 runs (16 atoms): from 5 s (48 k-points) to 13 s (256 k-points) on 4 vCPUs (AMD EPYC), summing to 28 s.", "r²SCAN relaxation (16 atoms, 48 k-points, 6 steps): 11 s on 4 vCPUs (AMD EPYC).", "r²SCAN single point with band energies, 2 runs (16 atoms, 48 k-points): 7 s (bands at 15 k-points) and 10 s (bands at 51 k-points) on 4 vCPUs (AMD EPYC).", "r²SCAN+SOC single point with band energies (16 atoms, 48 k-points, bands at 10 k-points): 7 s on 16 vCPUs (AMD EPYC).", "Together these used 6.5 vCPU-minutes."]}}